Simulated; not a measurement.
{"formula": "Sr6Ge2NF", "space_group": "Fm-3m", "property": "spin–orbit splittings at the band edges", "method": {"name": "r²SCAN with spin–orbit coupling", "program": "dft", "known_error": "In our tests on 11 semiconductors with no atom heavier than tellurium, r²SCAN's split-off energies were typically 5% under the measured ones (in Carrier and Wei, arXiv:cond-mat/0403409), while its gaps are usually too narrow, and its spin splittings have had only one test against measurement (Sakano et al., arXiv:1205.3005)."}, "notes": ["The bands, and so the gap, were made self-consistent with spin–orbit coupling, with no atom moved.", "The crystal has an inversion, which with time reversal keeps every level twofold, so no band's spins are split."], "caution": "The crystal's structure or ground state is in some doubt; see the notes after the results.", "values": {"r²SCAN_gap_without_the_coupling_eV": 0.23, "r²SCAN_gap_with_the_coupling_eV": 0.18, "valence_top_at": "Γ", "conduction_bottom_at": "Γ", "valence_split_off_energy_eV": 0.14, "valence_spin_splitting_meV": 0, "valence_spin_splitting_coefficient_α_eV_Å": 0, "conduction_spin_splitting_meV": 0, "conduction_spin_splitting_coefficient_α_eV_Å": 0}, "structure": {"cell": {"a": 10.176}, "sites": [["Sr", "24e", 0.2433, 0, 0], ["Ge", "8c", 0.25, 0.25, 0.25], ["N", "4a", 0, 0, 0], ["F", "4b", 0.5, 0.5, 0.5]], "relaxed_in": "r²SCAN+rVV10", "starting_structure": "a calculated one from the Alexandria database"}, "ground_state": {"method": "r²SCAN+rVV10", "program": "dft", "energy_above_hull_meV_per_atom": 5, "magnetic_order": "none"}, "notes_on_the_results": {"notes": ["Without the coupling, the valence edge at Γ is a threefold level. With it, the edge there is fourfold, counting spins, and a twofold level lies 142 meV lower, which is the split-off energy.", "Without the coupling, the conduction edge isn't a threefold level that lies clear of the other bands, so it gets no split-off energy.", "The remaining notes are on the crystal's structure and ground state.", "In r²SCAN+rVV10, a gap as narrow as this crystal's is often half the real one, or less."]}, "run_times": {"this_property": ["r²SCAN single point, 2 runs (10 atoms): 5 s (4×4×4 k-mesh) and 9 s (6×6×6 k-mesh) on 4 vCPUs (AMD EPYC).", "r²SCAN single point with band energies, 3 runs (10 atoms, 5×5×5 k-mesh): from 7 s (bands at 2 k-points) to 11 s (bands at 32 k-points) on 4 vCPUs (AMD EPYC), summing to 25 s.", "r²SCAN+SOC single point with band energies (10 atoms, 4×4×4 k-mesh, with a search for the band edges over many further k-points): 8 s on 16 vCPUs (AMD EPYC).", "Together these used 4.7 vCPU-minutes."]}}